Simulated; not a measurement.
{"formula": "C7H7ClCuNO", "space_group": "P2_1/c", "property": "Bader charges", "method": {"name": "r²SCAN+rVV10, with Bader's analysis of the density", "program": "our DFT code", "known_error": "In our tests on over 100 crystals, our DFT code's and VASP's mean charges of an element differed by 0.01 e in the median, and by about 0.3 e at most, in perchlorates, where our DFT code's match a calculation with all the electrons."}, "notes": ["Sites are numbered by element in the order of the structure's list, and are given only where an element's atoms differ by 0.05 e or more.", "A Bader charge is not an oxidation state: in a salt it's usually smaller, and in an alloy it also counts how the atoms share the space.", "Our own script averages the atoms' charges, and gives any maximum of the density on a bond between two like atoms of a non-metal or metalloid to those atoms.", "The remaining notes are on the crystal's structure and ground state.", "r²SCAN binds monovalent Cu in halides too weakly against divalent Cu and the metal, by 0.3 to 0.5 eV for each Cu atom in our tests against measurement. So it makes the real CuCl, CuBr and CuI unstable, and halides with less Cu too stable.", "r²SCAN+rVV10 puts Cu's and Ag's filled d levels too high, so such a compound's gap is typically 0.6 to 1.1 eV too narrow, and can close."], "values": {"mean_charges_e": {"N": -1.32, "H": 0.09, "Cu": 0.65, "C": 0.27, "O": -1.2, "Cl": -0.66}, "charges_of_unlike_sites_e": {"H1": 0.1, "H2": 0.11, "H3": 0.06, "H4": 0.07, "H5": 0.08, "H6": 0.12, "H7": 0.09, "C1": -0.03, "C2": 0.55, "C3": -0.09, "C4": 1.03, "C5": -0.04, "C6": -0.01, "C7": 0.5}, "mean_basin_volumes_Å3": {"N": 13.3, "H": 6.1, "Cu": 13.6, "C": 9.9, "O": 18.2, "Cl": 27.5}}, "structure": {"cell": {"a": 3.687, "b": 15.822, "c": 12.886, "beta": 97.55}, "sites": [["N", "4e", 0.2016, 0.1579, 0.0963], ["H", "4e", 0.0563, 0.7305, 0.5249], ["H", "4e", 0.1381, 0.1477, 0.7752], ["H", "4e", 0.2097, 0.0237, 0.6302], ["H", "4e", 0.1555, 0.5412, 0.7985], ["H", "4e", 0.2344, 0.0122, 0.4218], ["H", "4e", 0.4137, 0.2166, 0.3477], ["H", "4e", 0.4488, 0.0955, 0.2276], ["Cu", "4e", 0.2462, 0.0615, 0.0031], ["C", "4e", 0.0179, 0.1983, 0.6186], ["C", "4e", 0.0465, 0.2298, 0.0579], ["C", "4e", 0.0824, 0.5382, 0.8781], ["C", "4e", 0.1535, 0.6211, 0.933], ["C", "4e", 0.1543, 0.2018, 0.7247], ["C", "4e", 0.3076, 0.2232, 0.2656], ["C", "4e", 0.3279, 0.155, 0.1993], ["O", "4e", 0.3435, 0.6266, 0.0179], ["Cl", "4e", 0.3251, 0.5608, 0.6118]], "relaxed_in": "r²SCAN+rVV10", "starting_structure": "a measured one from the Crystallography Open Database"}, "ground_state": {"method": "r²SCAN+rVV10", "program": "our DFT code", "energy_above_hull_meV_per_atom": 236, "magnetic_order": "none"}, "notes_on_the_results": {"notes": ["The remaining notes are on the crystal's structure and ground state.", "Its volume ends 6% smaller than in the measured structure from which it began. The calculation leaves out thermal and zero-point expansion."]}, "run_times": {"this_property": ["Our DFT code, r²SCAN+rVV10 single point with Bader charges (72 atoms, 60 k-points): 50 s on 16 vCPUs (AMD EPYC)."]}}